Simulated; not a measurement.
{"formula": "LiTeO2Br", "space_group": "P2_1/m", "property": "electric field gradients and quadrupole couplings", "method": {"name": "r²SCAN+rVV10", "program": "dft", "known_error": "In our tests on 74 crystals, 83 quadrupole couplings of various elements lay typically 10% from the measured ones, and within 25% four times in five, though small ones can be far off."}, "notes": ["The gradients are for atoms at rest. Vzz is the tensor's principal value of largest size. A coupling is the size of eQVzz/h, for the isotope's tabulated quadrupole moment Q (Stone, IAEA, INDC(NDS)-0833, 2021). A site's number counts its element's sites in the structure's order.", "Spin–orbit coupling is left out, which can move the gradients at and beside Te. In our tests it moved some heavy elements' by next to nothing, and Bi's in Bi₂Se₃ by over half.", "The remaining notes are on the crystal's structure and ground state.", "The gap in r²SCAN+rVV10 is typically 20 to 30% too narrow, by our tests."], "caution": "Some of these results are doubtful; see the notes after them.", "structure": {"cell": {"a": 6.041, "b": 3.99, "c": 7.105, "beta": 95.04}, "sites": [["Li", "2e", 0.1032, 0.25, 0.4013], ["Te", "2e", 0.1795, 0.25, 0.8847], ["Br", "2e", 0.5067, 0.25, 0.2877], ["O", "2e", 0.0046, 0.25, 0.6578], ["O", "2e", 0.9351, 0.25, 0.0715]], "relaxed_in": "r²SCAN+rVV10", "starting_structure": "a calculated one from the Alexandria database"}, "values": {"sites": {"Li": {"Vzz_1e21_V_per_m2": 0.171, "asymmetry": 0.28, "isotope": "7Li", "quadrupole_coupling_size_MHz": 0.165, "highest_NQR_line_MHz": 0.084}, "Te": {"Vzz_1e21_V_per_m2": -53.6, "asymmetry": 0.32}, "Br": {"Vzz_1e21_V_per_m2": -7.47, "asymmetry": 0.91, "Vzz_axis": "at 89° to its shortest bond (to Li)", "isotope": "79Br", "quadrupole_coupling_size_MHz": 55.8, "highest_NQR_line_MHz": 31.5}, "O1": {"Vzz_1e21_V_per_m2": 11.3, "asymmetry": 0.0, "isotope": "17O", "quadrupole_coupling_size_MHz": 6.97, "highest_NQR_line_MHz": 2.09}, "O2": {"Vzz_1e21_V_per_m2": -9.31, "asymmetry": 0.18, "isotope": "17O", "quadrupole_coupling_size_MHz": 5.76, "highest_NQR_line_MHz": 1.72}}}, "ground_state": {"method": "r²SCAN+rVV10", "program": "dft", "energy_above_hull_meV_per_atom": 0, "magnetic_order": "none"}, "notes_on_the_results": {"notes": ["By Löwdin's projections, Br's p orbital along the axis of Vzz holds 1.89 electrons, and the two across it 1.83 each on average. These counts move charge from anions to cations, so they compare only between sites with like neighbours, and to about 0.03 electron. In our tests an imbalance of under 0.2 electron followed the gradient poorly.", "Where the asymmetry is near 1, Vzz's sign and axis say little."]}, "run_times": {"this_property": ["r²SCAN+rVV10 single point with electric field gradients (10 atoms, 240 k-points): 11 s on 16 vCPUs (Intel Xeon).", "r²SCAN+rVV10 single point (10 atoms, 240 k-points): 9 s on 16 vCPUs (Intel Xeon).", "Together these used 5.3 vCPU-minutes."]}}